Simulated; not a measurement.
{"formula": "C12H24Cl4CuN6O8S2", "space_group": "P-1", "property": "magnetic ground state among collinear orders", "method": {"name": "r²SCAN+rVV10", "program": "dft", "known_error": "On insulators without a U in our tests, it told rightly whether a magnet has a net moment or is an antiferromagnet in 124 of 135, missed measured ordered moments by 0.4 μB on average, and gave an order to 9 of 22 that really have none. Its competing phases and elements may have used any of our builds. Put on one zero, their energies agreed within 0.13 meV per atom in nine of ten, but about one magnetic run in fifty ended in another state."}, "notes": ["The moments are spins alone, and a site's is that within a sphere whose radius is about 0.4 of its atom's shortest bond.", "A label such as N1 counts that element's sites, in the structure's order.", "Without a U, the gap in r²SCAN+rVV10 of a compound with moments on an open d shell can be several times too narrow."], "caution": "Some of these results are doubtful; see the notes after them.", "values": {"magnetic_order": "ferromagnetic", "kind_of_order_is_decided_in_this_method": false, "net_moment_μB_per_formula_unit": 1.0, "magnetisation_T": 0.021, "site_moments_μB": {"N1": 0.03, "N2": 0.03, "Cu": 0.66}, "list_of_orders": [{"order": "spins opposed in none of the Cu–Cu pairs at 7.19 Å, all at 7.26 Å and all at 12.53 Å", "energy_meV_per_magnetic_atom": -0.5}, {"order": "spins opposed in none of the Cu–Cu pairs at 7.19 Å, all at 7.26 Å and none at 12.53 Å", "energy_meV_per_magnetic_atom": -0.5}, {"order": "spins opposed in all of the Cu–Cu pairs at 7.19 Å, none at 7.26 Å and none at 12.53 Å", "energy_meV_per_magnetic_atom": -0.4}, {"order": "spins opposed in all of the Cu–Cu pairs at 7.19 Å, none at 7.26 Å and all at 12.53 Å", "energy_meV_per_magnetic_atom": -0.4}, {"order": "parallel spins", "energy_meV_per_magnetic_atom": 0}]}, "structure": {"cell": {"a": 7.261, "b": 7.187, "c": 12.534, "alpha": 97.1, "beta": 93.88, "gamma": 118.1}, "sites": [["N", "2i", 0.1009, 0.2879, 0.9526], ["N", "2i", 0.3055, 0.0899, 0.0464], ["N", "2i", 0.3734, 0.1925, 0.3215], ["H", "2i", -0.0094, 0.297, 0.902], ["H", "2i", 0.0425, 0.3375, 0.1926], ["H", "2i", 0.1394, 0.8896, 0.7978], ["H", "2i", 0.1414, 0.4002, 0.0207], ["H", "2i", 0.1176, 0.1898, 0.4632], ["H", "2i", 0.2328, 0.3332, 0.9155], ["H", "2i", 0.1868, 0.6806, 0.3705], ["H", "2i", 0.2425, 0.1914, 0.2866], ["H", "2i", 0.3394, 0.0017, 0.0939], ["H", "2i", 0.3759, 0.2444, 0.0872], ["H", "2i", 0.374, 0.0907, 0.9778], ["H", "2i", 0.4916, 0.2203, 0.2774], ["Cu", "1a", 0, 0, 0], ["C", "2i", 0.2701, 0.2169, 0.4987], ["C", "2i", 0.3149, 0.2421, 0.6099], ["C", "2i", 0.3392, 0.7085, 0.4064], ["C", "2i", 0.3836, 0.7337, 0.5176], ["C", "2i", 0.4192, 0.2257, 0.4307], ["C", "2i", 0.49, 0.7214, 0.3401], ["O", "2i", -0.0075, 0.8112, 0.8085], ["O", "2i", 0.2037, 0.6284, 0.1781], ["O", "2i", 0.444, 0.0827, 0.8271], ["O", "2i", 0.4863, 0.5485, 0.1427], ["S", "2i", 0.4315, 0.7022, 0.1993], ["Cl", "2i", 0.1163, 0.22, 0.6852], ["Cl", "2i", 0.192, 0.7145, 0.5977]], "relaxed_in": "r²SCAN+rVV10", "starting_structure": "a measured one from the Crystallography Open Database"}, "ground_state": {"method": "r²SCAN+rVV10", "program": "dft", "energy_above_hull_meV_per_atom": 207}, "notes_on_the_results": {"notes": ["By their coarse meshes of k-points, the list's energies can be several meV off.", "Its volume ends 5% smaller than in the measured structure from which it began. The calculation leaves out thermal and zero-point expansion.", "The magnetic order is undecided, since the lowest states are too close to rank with confidence. One of them has opposed spins and no net moment, and the values are for another. The spins lie 7.2 Å or more apart and hardly couple, so they would be paramagnetic at all but the lowest temperatures.", "No state is clearly lower than this one, of those found from nine collinear starts. The list's distances and energies, per Cu, are from rougher runs with fewer k-points, on the structure relaxed from parallel spins. With the full k-points, and relaxed only where that promised a gain, the best other state lies 0.5 meV per Cu lower. That is so slight that parallel spins are shown by convention. The gap depends on the order: in r²SCAN+rVV10 and on the same k-points, another state, with opposed spins and no net moment, has a gap that is 0.06 eV wider. The list leaves out further states, from −0.2 up."]}}